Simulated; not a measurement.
{"material": "amorphous Al₀.₅Si₀.₅O₀.₃₉N₀.₉₁ on GaN", "family": "amorphous insulators on GaN and silicon carbide", "design": {"channel": "GaN", "host": "Si", "guest": "Al", "share": 0.5, "nitrogen": 0.7}, "what": "one cell of amorphous Al₀.₅Si₀.₅O₀.₃₉N₀.₉₁", "formula": "Al29N53O22Si29", "method": "Quenched from the melt with the learned potential PET-MAD, which also gave the vibrations, and relaxed with its cell in r²SCAN (our DFT code). The gap with vibrations is from one snapshot, so its difference from the gap at rest is noisy. A gap is at Γ. It passes over one filled level for every 20 anions, and up to as many empty ones that are spread over fewer than ten atoms. The optical permittivity is from r²SCAN in VASP.", "check_against_measurements": {"summary": "Barriers for holes were compared with 18 photoemission values from three groups, mostly of simple oxides on GaN. A change of insulator within one group's values was 0.63 eV off, against 1.03 eV for predicting no change, but among the metal oxides alone it was hardly better than predicting no change. Barriers for electrons failed the same check (1.6 eV off, no better than no change), and oxynitrides, the interface's own dipole and the other properties are unchecked.", "properties": {"barrier for holes": {"bar": "missed, with an error in a change of 0.63 eV, where 0.5 was allowed and predicting no change gives 1.03", "least_change_taken_as_resolved": "0.65 eV"}}, "failed": {"barrier for electrons": "an error in a change of 1.63 eV, against a bar of 0.50 and 1.60 for predicting no change"}}, "known_limit": "Against 12 measured cases on GaN and SiC, ten of this method's conduction edges were within about 0.8 eV, as often high as low. MgO's was about 3 eV too low, and that of an oxide of Al and Ti 1.5 eV too high. So a change in the barrier for electrons between insulators was no better than predicting none.", "caveats": ["By our own rule, a cell is partly crystallised if its cations' strongest Bragg peak is over half a perfect crystal's. Glassy ones have 0.15 to 0.4 of it, and some lie between.", "The hybrid's gaps of these glasses can miss those of real films by about 2 eV either way. Silica's is 9.9 eV against a measured 8.9 (Afanas'ev and Stesmans, 2000), and MgO's barriers on GaN are 2.3 eV for holes and 0.1 for electrons, against a measured 1.2 and 2.8 (Supardan and colleagues, 2019)."], "quench_ps": 14.1, "partly_crystallised": false, "density_g_cm3": 2.573, "optical_permittivity_zz": 3.34, "gap_ev": {"r2scan": 3.155, "hse06": 4.037, "dielectric_dependent_pbe0": 5.197, "dielectric_dependent_pbe0_with_vibrations": 4.825}, "cations": {"Al": {"anions_around": 4.0, "median_bond_angstrom": 1.858}, "Si": {"anions_around": 3.828, "median_bond_angstrom": 1.713}}, "largest_force_left_ev_angstrom": 0.033, "structure_from_learned_potential": {"lattice_angstrom": [[12.033, 0.0, 0.0], [0.0, 12.033, 0.0], [0.0, 0.0, 12.033]], "sites_fractional": [["Si", 0.706, 0.189, 0.3211], ["N", 0.0802, 0.1472, 0.3635], ["Al", 0.4432, 0.8287, 0.5755], ["N", 0.696, 0.2955, 0.2109], ["N", 0.8618, 0.3257, 0.0589], ["N", 0.1187, 0.0419, 0.9518], ["Al", 0.9483, 0.1848, 0.2871], ["N", 0.1248, 0.6377, 0.4561], ["N", 0.5586, 0.4961, 0.1614], ["Al", 0.6245, 0.9813, 0.4384], ["Si", 0.4503, 0.8355, 0.0232], ["N", 0.9539, 0.1064, 0.1334], ["Al", 0.0619, 0.9982, 0.0878], ["Si", 0.0401, 0.0728, 0.6167], ["Si", 0.4934, 0.9821, 0.8059], ["Al", 0.9885, 0.3656, 0.844], ["Al", 0.8547, 0.0064, 0.2105], ["O", 0.268, 0.3463, 0.6412], ["O", 0.5227, 0.8737, 0.452], ["Si", 0.1725, 0.2728, 0.6936], ["N", 0.7278, 0.4945, 0.9788], ["Al", 0.7843, 0.6345, 0.9545], ["Al", 0.7213, 0.0945, 0.9263], ["Al", 0.8565, 0.8133, 0.3404], ["Al", 0.9876, 0.4262, 0.5916], ["N", 0.6754, 0.0798, 0.0727], ["N", 0.6538, 0.6758, 0.0942], ["Al", 0.1591, 0.1548, 0.2245], ["Si", 0.8209, 0.3715, 0.1905], ["N", 0.797, 0.5118, 0.1988], ["N", 0.6091, 0.0943, 0.5411], ["Al", 0.6443, 0.2276, 0.0823], ["O", 0.4763, 0.6963, 0.292], ["N", 0.8332, 0.8856, 0.7019], ["N", 0.9831, 0.9912, 0.5235], ["N", 0.3317, 0.7802, 0.4812], ["N", 0.5141, 0.9075, 0.6871], ["Si", 0.367, 0.612, 0.7263], ["N", 0.3111, 0.1992, 0.9877], ["Si", 0.4208, 0.4171, 0.4577], ["Al", 0.3778, 0.2179, 0.1083], ["Si", 0.9167, 0.5959, 0.1841], ["O", 0.3723, 0.9176, 0.2675], ["O", 0.4103, 0.493, 0.7457], ["N", 0.3147, 0.8912, 0.0415], ["O", 0.2656, 0.2575, 0.4273], ["Si", 0.0677, 0.3956, 0.2153], ["Si", 0.1759, 0.7237, 0.8462], ["Al", 0.256, 0.9613, 0.9093], ["N", 0.9104, 0.6636, 0.0517], ["N", 0.0879, 0.2734, 0.1403], ["O", 0.319, 0.4984, 0.4776], ["N", 0.1242, 0.1786, 0.5895], ["N", 0.6126, 0.0735, 0.8075], ["N", 0.8216, 0.1139, 0.315], ["N", 0.6564, 0.2586, 0.6824], ["Al", 0.9709, 0.6305, 0.5002], ["Si", 0.2661, 0.7382, 0.0696], ["O", 0.0951, 0.3744, 0.4908], ["N", 0.4415, 0.2663, 0.797], ["O", 0.2939, 0.2228, 0.2248], ["O", 0.5083, 0.2592, 0.1333], ["Si", 0.2685, 0.9103, 0.1844], ["N", 0.4988, 0.8579, 0.891], ["Si", 0.6678, 0.11, 0.6673], ["N", 0.6088, 0.0651, 0.2968], ["Si", 0.7759, 0.3663, 0.9384], ["Al", 0.5845, 0.2406, 0.8148], ["Si", 0.0461, 0.9748, 0.3968], ["O", 0.8996, 0.7601, 0.4855], ["Si", 0.3461, 0.1811, 0.8485], ["Si", 0.8675, 0.012, 0.752], ["N", 0.0291, 0.5115, 0.1458], ["O", 0.9107, 0.4991, 0.4592], ["Al", 0.1677, 0.194, 0.9502], ["N", 0.0112, 0.0464, 0.746], ["N", 0.5617, 0.8855, 0.1113], ["N", 0.8441, 0.3563, 0.8155], ["N", 0.4273, 0.3728, 0.3256], ["O", 0.759, 0.902, 0.4354], ["N", 0.7916, 0.8616, 0.1682], ["N", 0.943, 0.6979, 0.2764], ["N", 0.8646, 0.047, 0.8934], ["Si", 0.0023, 0.0888, 0.8807], ["N", 0.2004, 0.7808, 0.1889], ["Al", 0.8079, 0.2722, 0.692], ["Al", 0.604, 0.2569, 0.5366], ["Al", 0.0666, 0.7947, 0.2674], ["Si", 0.8834, 0.8066, 0.0591], ["N", 0.6771, 0.2593, 0.9374], ["N", 0.9273, 0.34, 0.2874], ["N", 0.8101, 0.1139, 0.6768], ["O", 0.0595, 0.3516, 0.7151], ["N", 0.0179, 0.2318, 0.9273], ["Al", 0.0503, 0.5904, 0.0134], ["Si", 0.5321, 0.7885, 0.7675], ["N", 0.4891, 0.3572, 0.5557], ["Al", 0.5496, 0.369, 0.2317], ["N", 0.406, 0.704, 0.0631], ["N", 0.177, 0.0151, 0.1834], ["Al", 0.4062, 0.3608, 0.6865], ["O", 0.8807, 0.3253, 0.5728], ["N", 0.1769, 0.6732, 0.9802], ["O", 0.9979, 0.8717, 0.0616], ["Al", 0.1802, 0.498, 0.4303], ["Si", 0.2942, 0.3281, 0.3134], ["O", 0.2236, 0.8454, 0.8299], ["N", 0.9625, 0.9271, 0.2928], ["Al", 0.424, 0.8113, 0.3565], ["N", 0.7021, 0.291, 0.4233], ["O", 0.0139, 0.5141, 0.8811], ["Si", 0.6834, 0.8106, 0.0819], ["N", 0.1291, 0.8611, 0.3995], ["O", 0.047, 0.7166, 0.8075], ["O", 0.243, 0.6364, 0.7632], ["Si", 0.9694, 0.2333, 0.0643], ["Si", 0.1363, 0.2408, 0.4636], ["Al", 0.7795, 0.7878, 0.801], ["Si", 0.6076, 0.0078, 0.1689], ["N", 0.9834, 0.5666, 0.6466], ["Si", 0.6811, 0.5372, 0.1098], ["O", 0.8483, 0.6514, 0.8184], ["Al", 0.859, 0.8869, 0.5507], ["N", 0.2116, 0.2072, 0.8055], ["N", 0.3707, 0.0417, 0.8393], ["Al", 0.5041, 0.6401, 0.165], ["Al", 0.838, 0.3721, 0.4344], ["N", 0.4481, 0.7098, 0.6839], ["N", 0.7741, 0.8076, 0.9605], ["O", 0.6509, 0.7297, 0.7793], ["Si", 0.2001, 0.7567, 0.4576], ["N", 0.1853, 0.4163, 0.2945], ["Si", 0.9728, 0.6082, 0.7759]]}, "structure_after_r2scan": {"lattice_angstrom": [[12.142, -0.075, 0.105], [-0.075, 11.771, -0.141], [0.105, -0.141, 12.154]], "sites_fractional": [["Si", 0.7065, 0.1887, 0.3212], ["N", 0.0773, 0.1457, 0.3627], ["Al", 0.4418, 0.83, 0.5728], ["N", 0.6936, 0.2954, 0.2136], ["N", 0.8611, 0.3229, 0.0613], ["N", 0.1209, 0.0412, 0.9494], ["Al", 0.9483, 0.1875, 0.2854], ["N", 0.1244, 0.6436, 0.4594], ["N", 0.5569, 0.4923, 0.1607], ["Al", 0.6266, 0.9805, 0.4376], ["Si", 0.4509, 0.8309, 0.0201], ["N", 0.9564, 0.1056, 0.1335], ["Al", 0.0639, 0.9978, 0.0846], ["Si", 0.0392, 0.0709, 0.6173], ["Si", 0.4944, 0.9807, 0.8084], ["Al", 0.9917, 0.3625, 0.8432], ["Al", 0.8576, 0.0034, 0.2106], ["O", 0.2737, 0.3435, 0.6415], ["O", 0.5218, 0.874, 0.4498], ["Si", 0.1771, 0.2693, 0.6923], ["N", 0.7288, 0.4934, 0.9809], ["Al", 0.7928, 0.6291, 0.9521], ["Al", 0.7206, 0.0941, 0.9269], ["Al", 0.8599, 0.8107, 0.3488], ["Al", 0.9906, 0.4231, 0.5933], ["N", 0.6749, 0.0795, 0.0719], ["N", 0.6468, 0.6767, 0.1015], ["Al", 0.1571, 0.1586, 0.2223], ["Si", 0.8191, 0.3721, 0.1928], ["N", 0.7945, 0.5145, 0.1969], ["N", 0.6135, 0.094, 0.5431], ["Al", 0.6424, 0.2284, 0.084], ["O", 0.4652, 0.6961, 0.2905], ["N", 0.832, 0.881, 0.7031], ["N", 0.9779, 0.9932, 0.5226], ["N", 0.3276, 0.7912, 0.4814], ["N", 0.5103, 0.9078, 0.6869], ["Si", 0.3621, 0.6093, 0.7206], ["N", 0.3087, 0.2167, 0.9843], ["Si", 0.4194, 0.4156, 0.4634], ["Al", 0.3749, 0.2242, 0.1045], ["Si", 0.9147, 0.5974, 0.1818], ["O", 0.3689, 0.9216, 0.2668], ["O", 0.4079, 0.4934, 0.7536], ["N", 0.3165, 0.889, 0.0413], ["O", 0.2638, 0.2579, 0.4232], ["Si", 0.0675, 0.4017, 0.2181], ["Si", 0.1766, 0.7215, 0.8457], ["Al", 0.259, 0.9602, 0.9127], ["N", 0.9111, 0.6624, 0.0496], ["N", 0.0869, 0.2769, 0.143], ["O", 0.3184, 0.4988, 0.485], ["N", 0.128, 0.1746, 0.587], ["N", 0.614, 0.0731, 0.8084], ["N", 0.8223, 0.1154, 0.3126], ["N", 0.6595, 0.2612, 0.6849], ["Al", 0.9741, 0.6313, 0.508], ["Si", 0.2667, 0.7354, 0.0681], ["O", 0.0976, 0.3742, 0.4937], ["N", 0.4464, 0.2653, 0.7947], ["O", 0.2906, 0.2299, 0.2202], ["O", 0.5061, 0.252, 0.1371], ["Si", 0.2679, 0.9113, 0.1836], ["N", 0.4981, 0.8514, 0.8873], ["Si", 0.6687, 0.1085, 0.6689], ["N", 0.6115, 0.0643, 0.2977], ["Si", 0.779, 0.3631, 0.9416], ["Al", 0.5872, 0.2421, 0.8167], ["Si", 0.0426, 0.9817, 0.3956], ["O", 0.9009, 0.759, 0.4889], ["Si", 0.3483, 0.1848, 0.8485], ["Si", 0.8669, 0.0105, 0.7537], ["N", 0.029, 0.5143, 0.1449], ["O", 0.9133, 0.4988, 0.4651], ["Al", 0.1691, 0.1969, 0.9456], ["N", 0.0104, 0.0458, 0.7458], ["N", 0.5599, 0.886, 0.1065], ["N", 0.8481, 0.3523, 0.8195], ["N", 0.4263, 0.3747, 0.3302], ["O", 0.7593, 0.8982, 0.4374], ["N", 0.7901, 0.8664, 0.1582], ["N", 0.9418, 0.6996, 0.275], ["N", 0.8648, 0.047, 0.8938], ["Si", 0.0036, 0.0854, 0.8813], ["N", 0.1978, 0.7795, 0.1865], ["Al", 0.8098, 0.2717, 0.6938], ["Al", 0.6083, 0.2583, 0.5402], ["Al", 0.0661, 0.7962, 0.2681], ["Si", 0.8804, 0.8077, 0.0544], ["N", 0.6765, 0.2587, 0.94], ["N", 0.9256, 0.345, 0.2875], ["N", 0.8096, 0.1109, 0.6792], ["O", 0.0629, 0.3469, 0.715], ["N", 0.0211, 0.2325, 0.9291], ["Al", 0.0511, 0.5914, 0.0132], ["Si", 0.5295, 0.7841, 0.7593], ["N", 0.4913, 0.3586, 0.5572], ["Al", 0.548, 0.3675, 0.2356], ["N", 0.4045, 0.6985, 0.0617], ["N", 0.1775, 0.0169, 0.1785], ["Al", 0.4096, 0.3602, 0.6884], ["O", 0.8825, 0.3222, 0.5744], ["N", 0.1787, 0.6709, 0.9771], ["O", 0.9951, 0.8729, 0.0523], ["Al", 0.182, 0.5025, 0.4357], ["Si", 0.2929, 0.3335, 0.3136], ["O", 0.2282, 0.844, 0.829], ["N", 0.9615, 0.9267, 0.2936], ["Al", 0.4194, 0.8167, 0.3558], ["N", 0.7039, 0.2928, 0.4253], ["O", 0.0153, 0.514, 0.8805], ["Si", 0.6811, 0.8101, 0.0786], ["N", 0.1295, 0.8699, 0.3971], ["O", 0.0472, 0.72, 0.8128], ["O", 0.2381, 0.6326, 0.7574], ["Si", 0.9714, 0.2341, 0.066], ["Si", 0.1368, 0.2389, 0.4638], ["Al", 0.7744, 0.7799, 0.7976], ["Si", 0.6079, 0.0086, 0.1683], ["N", 0.9904, 0.5663, 0.6491], ["Si", 0.679, 0.5377, 0.1112], ["O", 0.8493, 0.645, 0.8154], ["Al", 0.8556, 0.8878, 0.5534], ["N", 0.2158, 0.2039, 0.8021], ["N", 0.3753, 0.0428, 0.8499], ["Al", 0.5008, 0.6392, 0.1646], ["Al", 0.8387, 0.3717, 0.4382], ["N", 0.4438, 0.7061, 0.6733], ["N", 0.7709, 0.7974, 0.9571], ["O", 0.6472, 0.7251, 0.7653], ["Si", 0.1979, 0.7665, 0.4564], ["N", 0.1839, 0.4224, 0.298], ["Si", 0.9761, 0.6077, 0.7775]]}, "run_times": ["r²SCAN and HSE06 on the channel's crystal in our DFT code (4 atoms): 11 s on 16 vCPUs (Intel Xeon).", "melt, quench and vibrations of the glass with PET-MAD, 6 runs (133 atoms): 2,702 to 4,675 s each on 4 vCPUs (AMD EPYC).", "r²SCAN relaxation of the glass in our DFT code, 6 runs (133 atoms): 99 to 335 s each on 16 vCPUs (AMD EPYC, Intel Xeon).", "levels of the glass in our DFT code, once with HSE06 and twice with dielectric-dependent PBE0, 6 runs (133 atoms): 157 to 650 s each on 16 vCPUs (AMD EPYC, Intel Xeon).", "melt and quench of the insulator on the channel with PET-MAD, 10 runs (317 atoms): 841 to 2,036 s each on 16 vCPUs (AMD EPYC).", "r²SCAN relaxation of the stack in our DFT code, 10 runs (407 atoms): 365 to 685 s each on 16 vCPUs (AMD EPYC, Intel Xeon)."]}